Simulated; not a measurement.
{"step": "Mo((CH3)3CN)(N(CH3)2)* → Mo((CH3)3CN)* + N(CH3)2*", "face": "Mo(110)", "about": "Part of a network of reactions for the thermal atomic layer deposition of Mo on itself. The slab was cut from the crystal at rev-vdW-DF2's lattice (a = 3.149 Å), and is 6.7 Å thick, with its lowest 50% of atoms held. In rev-vdW-DF2's tests of this slab with Cl, CO and an adatom, a finer k-mesh than the energies' moved an energy of adsorption by up to 0.03 eV (1.5%), a wider cell (where the site was the same) by 0.02 eV (0.8%), and more held layers by 0.02 eV (0.9%), where the percentages are of those energies' mean size. ", "method": "Plane-wave PAW DFT in our DFT code. rev-vdW-DF2 made the structures and vibrations, from starts that learned potentials proposed, and r²SCAN+rVV10, optB88-vdW and RPBE are single points on those structures. optB88-vdW is close kin to rev-vdW-DF2, so their agreement shows little, and RPBE has no dispersion, so it binds large fragments too weakly. A star marks what is adsorbed. Each fragment is alone in its cell on a clean face, where a film that grows is crowded and rough. Energies are electronic, with no zero-point energy unless they say so. The slab is Mo64, with its lowest 32 atoms held, in a cell of 1.12 nm² by 25 Å, with a dipole correction. Its k-mesh is 2×2 shifted for structures and 3×3 for energies, which are extrapolated from a Gaussian smearing of 0.2 eV. Each energy had a search for lower electronic states. rev-vdW-DF2's also tested for a magnet, and the other methods have spin only where it found one. Wavenumbers are with the slab held still, so by the reduced mass the stretch of a bond to one of its atoms is too low, by up to about half where that atom is much the lighter. Reactants and products are each at their lowest found, and apart, from runs that aren't among those timed here. Atoms count as bonded within 1.22 times the sum of their covalent radii plus 0.1 Å, and hollows of different stacking aren't told apart.", "search": "The learned potential PET-MAD began 18 scans and 40 guesses with the bonds half made, and refined the lowest, which it also tried at 24 other places. Another learned potential climbed from 32 copies of the lowest tops. DFT tried 3 of the lowest paths, and a lower one may exist. Moves between sites and conformers are taken to be faster than the step. One calculator jumped between all these structures, which is the likely cause of any warning on its trajectory's energy.", "known_errors": ["Against 15 barriers of small molecules on Ru, Rh, Ir and NiAl, derived from measurements (three are those of functionals that match molecular beams, one of them RPBE), the mean absolute error was 0.41 eV (46% of the mean size) in rev-vdW-DF2, 0.50 (55%) in r²SCAN+rVV10, 0.35 (39%) in optB88-vdW and 0.16 (18%) in RPBE. On average rev-vdW-DF2 put the 7 from the gas 0.56 eV (77%) too low, the 5 splittings on the surface 0.29 eV (31%) too low and the 3 recombinations 0.28 eV (22%) too high. In rev-vdW-DF2, 29 differences between them of over 0.2 eV (0.87 on average) were 58% off, and 86% had the right sign. So rev-vdW-DF2 missed our pass mark (0.2 eV and 25%, with differences under 50% off and 85% right in sign). RPBE met it. Trends between faces are barely tested. No measured case had a halogen, a precursor or a large ligand, or was on Mo or a silicide.", "In all 26 whole reactions that were checked against tabulated enthalpies (of metal halides, carbonyls and RuO₄), all four methods put the way from the gaseous precursor to the film too far uphill, by a mean 1.6 to 1.9 eV a molecule (47% to 57% of the mean size). Their spread doesn't show this error, and how it's shared among the steps is unknown.", "A random 162 steps were searched again on PET-MAD alone, about three times as hard and from another seed. In rev-vdW-DF2 its top was over 0.1 eV lower (about 14% of a typical barrier) in 24, and that much higher in 11. Only 10 of the lower ones were converged saddles that lead to the products, and those were at most 0.5 eV lower.", "As a test of the program alone, VASP made r²SCAN+rVV10 single points on the same structures for 1099 steps of smaller fragments without spin. Its barriers differed from our DFT code's by a mean 0.004 eV (0.6% of their mean size), and by at most 0.03."], "outcome": "The top is a saddle that was converged on DFT's forces, with a negative curvature along its mode. DFT relaxations from its two sides gave the structures before and after it. Those could stop at 0.05 eV/Å, so either may be a shelf and no true minimum.", "top_above_the_reactants_eV": {"rev-vdW-DF2": 0.71, "r²SCAN+rVV10": 0.73, "optB88-vdW": 0.7, "RPBE": 0.73, "range": "0.03 eV, 4% of their mean size (0.03 eV without RPBE)"}, "reaction_energy_eV": {"rev-vdW-DF2": -0.11, "r²SCAN+rVV10": -0.1, "optB88-vdW": -0.11, "RPBE": -0.16, "range": "0.06 eV, 50% of their mean size (0.01 eV without RPBE)", "signs": "agree"}, "rates": {"about": "By transition-state theory, at kT/h over the highest in free energy of the top and the two sides, with no tunnelling, diffusion or count of equivalent paths. Where two fragments meet, a constant is per site, and is to be multiplied by both coverages. The adsorbate's atoms vibrate harmonically on a rigid slab, with imaginary modes and those under 50 cm⁻¹ raised to that, which understates the entropy of what is loosely bound.", "°C": [200, 300, 400], "forward": {"rev-vdW-DF2_zero_point_change_to_the_top_eV": -0.04, "rev-vdW-DF2_prefactor_over_the_top_at_300_°C_per_s": "9.8e+12", "log10_rate_constant_per_s": {"rev-vdW-DF2": [5.9, 7.2, 8.1], "r²SCAN+rVV10": [5.7, 7.0, 7.9], "optB88-vdW": [6.0, 7.2, 8.1], "RPBE": [5.7, 7.0, 7.9], "range": [0.3, 0.2, 0.2], "range_without_RPBE": [0.3, 0.2, 0.2]}}, "backward": {"rev-vdW-DF2_zero_point_change_to_the_top_eV": -0.04, "rev-vdW-DF2_prefactor_over_the_top_at_300_°C_per_s": "8.5e+12", "log10_rate_constant_per_s": {"rev-vdW-DF2": [4.5, 6.0, 7.1], "r²SCAN+rVV10": [4.5, 6.0, 7.1], "optB88-vdW": [4.6, 6.1, 7.1], "RPBE": [3.9, 5.5, 6.6], "range": [0.7, 0.6, 0.5], "range_without_RPBE": [0.1, 0.1, 0.0]}}}, "in_rev-vdW-DF2": {"apart": {"Mo((CH3)3CN)(N(CH3)2)*": "Mo to 4 Mo; N to 3 Mo; N to 1 Mo", "Mo((CH3)3CN)*": "Mo to 4 Mo; N to 3 Mo", "N(CH3)2*": "N to 2 Mo"}, "along_the_path": {"before": {"eV_against_the_top_on_the_structures_mesh": -0.69, "parting_Mo1–N20_Å": 2.14, "bonded": "Mo to 4 Mo; N to 3 Mo; N to 1 Mo"}, "top": {"eV_against_the_top_on_the_structures_mesh": 0.0, "parting_Mo1–N20_Å": 2.72, "bonded": "Mo to 4 Mo; N to 2 Mo (×2)"}, "after": {"eV_against_the_top_on_the_structures_mesh": -0.18, "parting_Mo1–N20_Å": 3.45, "bonded": "Mo to 4 Mo; N to 3 Mo; N to 2 Mo"}}, "at_the_top": {"bonds_to_the_slab_Å": {"Mo1–Mo(s)": [2.43, 2.52, 2.56, 3.19], "N15–Mo(s)": [2.1, 2.21], "N20–Mo(s)": [2.27, 2.34]}, "own_bonds_Å": {"C2–C6": 1.53, "C6–C7": 1.54, "C6–C11": 1.53, "Mo1–N15": 2.03, "C6–N15": 1.49, "C16–N20": 1.48, "N20–C21": 1.48}, "bader_charge_e": -1.11, "bader_charges_e": {"Mo1": 0.45, "C2": 0.01, "C6": 0.34, "C7": -0.02, "C11": -0.02, "N15": -1.2, "C16": 0.3, "N20": -1.1, "C21": 0.29}, "work_function_eV": {"clean": 4.84, "with_it": 3.47}, "d_band_centre_of_the_bonded_atoms_when_clean_eV": -0.21, "largest_move_of_a_slab_atom_Å": 0.21, "wavenumbers_cm-1": "65i 31 68 80 83 102 113 134 177 179 205 211 230 235 245 272 275 302 324 350 353 380 478 478 500 577 758 873 878 894 896 916 988 990 998 1048 1075 1094 1141 1154 1187 1202 1305 1328 1328 1355 1377 1387 1391 1409 1412 1418 1421 1433 1435 1438 1456 2719 2777 2812 2844 2863 2902 2906 2908 2932 2940 2946 2976 2982 2988 3001", "structure_Å": "Mo1 0.00 0.00 1.86; C2 2.26 -2.71 3.57; H3 2.83 -3.34 2.87; H4 2.74 -1.72 3.60; H5 2.32 -3.17 4.57; C6 0.79 -2.59 3.12; C7 0.02 -1.76 4.16; H8 0.48 -0.75 4.29; H9 -1.04 -1.65 3.87; H10 0.04 -2.24 5.15; C11 0.16 -3.97 3.03; H12 0.21 -4.51 3.99; H13 0.73 -4.61 2.31; H14 -0.90 -3.91 2.72; N15 0.73 -1.89 1.80; C16 -2.84 1.73 2.91; H17 -3.59 1.08 2.43; H18 -2.45 1.18 3.79; H19 -3.36 2.64 3.28; N20 -1.75 2.08 1.98; C21 -0.75 2.83 2.78; H22 -1.20 3.75 3.21; H23 -0.37 2.22 3.63; H24 0.15 3.12 2.20; Mo(s) 1.25 0.90 -0.02; Mo(s) 2.08 -1.77 0.21; Mo(s) -1.55 0.86 0.07; Mo(s) -0.68 -1.74 0.10; Mo(s) -2.47 3.33 0.13"}}, "doubts": ["Some of these results are doubtful; see the notes after them."], "notes_on_the_results": {"doubts": ["Mo((CH3)3CN)* has a ligand that touches its Mo only by another atom than the usual N, which is 3.47 Å away.", "Mo((CH3)3CN)* is 0.47 eV higher in rev-vdW-DF2 in the lowest pose found with no bond past the usual limit."]}, "run_times": ["a search for a fragment's poses with the learned potential PET-MAD (88 atoms): 287 s on 16 vCPUs (AMD EPYC).", "a search for a step's saddles with the learned potential PET-MAD, 2 runs (88 atoms): 696 to 909 s each on 16 vCPUs (AMD EPYC).", "rev-vdW-DF2 search for a saddle and its ends in our DFT code, with the learned potential PET-MAD choosing the steps, 2 runs (88 atoms): 687 to 2,159 s each on 16 vCPUs (AMD EPYC).", "rev-vdW-DF2 relaxation of a slab in our DFT code (64 atoms): 29 s on 16 vCPUs (AMD EPYC).", "rev-vdW-DF2 single point on a slab in our DFT code, with a search for lower electronic states, 3 runs (64 to 88 atoms): 20 to 281 s each on 16 vCPUs (AMD EPYC).", "r²SCAN+rVV10 single point on a slab in our DFT code, with a search for lower electronic states, 2 runs (64 to 88 atoms): 160 to 166 s each on 16 vCPUs (AMD EPYC).", "optB88-vdW single point on a slab in our DFT code, with a search for lower electronic states, 2 runs (64 to 88 atoms): 41 to 53 s each on 16 vCPUs (AMD EPYC).", "RPBE single point on a slab in our DFT code, with a search for lower electronic states, 2 runs (64 to 88 atoms): 39 to 45 s each on 16 vCPUs (AMD EPYC).", "searches for saddles and their ends with a learned potential, and not DFT (88 atoms): 26 s on one shared H100.", "rev-vdW-DF2 force constants of an adsorbate by finite differences in our DFT code, 4 runs (88 atoms): 491 to 513 s each on 16 vCPUs (AMD EPYC)."]}